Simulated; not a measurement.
{"formula": "Hf6NiSn2", "space_group": "P-62m", "property": "electric field gradients and quadrupole couplings", "method": {"name": "r²SCAN", "program": "our DFT code", "known_error": "In our tests on 74 crystals, 83 quadrupole couplings of various elements lay typically 10% from the measured ones, and within 25% four times in five, though small ones can be far off."}, "notes": ["The gradients are for atoms at rest. Vzz is the tensor's principal value of largest size. A coupling is the size of eQVzz/h, for the isotope's tabulated quadrupole moment Q (Stone, IAEA, INDC(NDS)-0833, 2021). A site's number counts its element's sites in the structure's order.", "Spin–orbit coupling is left out, which can move the gradients at and beside Hf and Sn. In our tests it moved some heavy elements' by next to nothing, and Bi's in Bi₂Se₃ by over half.", "The gradient at Ni is less sure than the known error says. In our repeats of gradients over 0.3 × 10²¹ V/m² that passed our other checks, our DFT code's and VASP's sizes differed by over a quarter at 17 of 48 sites of Ni and 12 of 44 of Ir, against 4% of all others."], "caution": "Some of these results are doubtful; see the notes after them.", "structure": {"cell": {"a": 7.852, "c": 3.476}, "sites": [["Hf", "3f", 0.394, 0, 0], ["Hf", "3g", 0.7574, 0, 0.5], ["Ni", "1a", 0, 0, 0], ["Sn", "2d", "1/3", "2/3", 0.5]], "relaxed_in": "r²SCAN", "starting_structure": "a calculated one from the Alexandria database"}, "values": {"sites": {"Hf1": {"Vzz_1e21_V_per_m2": 17.1, "asymmetry": 0.37, "Vzz_axis": "at right angles to c", "isotope": "177Hf", "quadrupole_coupling_size_MHz": 1390, "highest_NQR_line_MHz": 294}, "Hf2": {"Vzz_1e21_V_per_m2": -8.75, "asymmetry": 0.31, "Vzz_axis": "along c", "isotope": "177Hf", "quadrupole_coupling_size_MHz": 713, "highest_NQR_line_MHz": 151}, "Ni": {"Vzz_1e21_V_per_m2": 7.29, "asymmetry": 0.0, "isotope": "61Ni", "quadrupole_coupling_size_MHz": 28.6, "highest_NQR_line_MHz": 14.3}, "Sn": {"Vzz_1e21_V_per_m2": 13.4, "asymmetry": 0.0}}}, "ground_state": {"method": "r²SCAN", "program": "our DFT code", "energy_above_hull_meV_per_atom": 0, "magnetic_order": "none"}, "notes_on_the_results": {"notes": ["At Ni and Sn, a coarser mesh of k-points may change the gradient by up to a quarter, or by 0.04 × 10²¹ V/m² where it is small."]}, "run_times": {"this_property": ["Our DFT code, r²SCAN single point with electric field gradients (9 atoms, 2,904 k-points): 43 s on 16 vCPUs (AMD EPYC).", "Our DFT code, r²SCAN single point with electric field gradients (9 atoms, 1,152 k-points): 77 s on 4 vCPUs (AMD EPYC).", "Together these used 17 vCPU-minutes."]}}